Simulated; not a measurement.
{"formula": "K3Ba2PaSe6", "space_group": "C2/m", "property": "electric field gradients and quadrupole couplings", "method": {"name": "r²SCAN+rVV10", "program": "dft", "known_error": "In our tests on 74 crystals, 83 quadrupole couplings of various elements lay typically 10% from the measured ones, and within 25% four times in five, though small ones can be far off."}, "notes": ["The gradients are for atoms at rest. Vzz is the tensor's principal value of largest size. A coupling is the size of eQVzz/h, for the isotope's tabulated quadrupole moment Q (Stone, IAEA, INDC(NDS)-0833, 2021). A site's number counts its element's sites in the structure's order. The gradients are calculated with harder PAW data than usual, which can change the gradients at elements other than Pa by about a tenth.", "Spin–orbit coupling is left out, which can move the gradients at and beside Pa. In our tests it moved some heavy elements' by next to nothing, and Bi's in Bi₂Se₃ by over half.", "The remaining notes are on the crystal's structure and ground state.", "Few compounds of Pa have been made, so a missing competing phase is likelier than usual.", "The gap in r²SCAN+rVV10 is typically 20 to 30% too narrow, by our tests.", "With spin–orbit coupling a gap in r²SCAN+rVV10 is usually too narrow, so it needn't be nearer the real one than the gap without."], "caution": "Some of these results are doubtful; see the notes after them.", "structure": {"cell": {"a": 7.89, "b": 13.631, "c": 7.916, "beta": 109.71}, "sites": [["K", "2a", 0, 0, 0], ["K", "4g", 0, 0.3283, 0], ["Ba", "4h", 0, 0.1661, 0.5], ["Pa", "2d", 0, 0.5, 0.5], ["Se", "4i", 0.2832, 0, 0.7159], ["Se", "8j", 0.2191, 0.3537, 0.7181]], "relaxed_in": "r²SCAN+rVV10", "starting_structure": "a calculated one from the Alexandria database"}, "values": {"sites": {"K1": {"Vzz_1e21_V_per_m2": 2.19, "asymmetry": 0.91, "isotope": "39K", "quadrupole_coupling_size_MHz": 3.2, "highest_NQR_line_MHz": 1.81}, "K2": {"Vzz_1e21_V_per_m2": -1.19, "asymmetry": 0.29, "isotope": "39K", "quadrupole_coupling_size_MHz": 1.74, "highest_NQR_line_MHz": 0.882}, "Ba": {"Vzz_1e21_V_per_m2": 5.85, "asymmetry": 0.01, "isotope": "137Ba", "quadrupole_coupling_size_MHz": 33.4, "highest_NQR_line_MHz": 16.7}, "Pa": {"Vzz_1e21_V_per_m2": -2.65, "asymmetry": 0.11, "Vzz_axis": "towards a neighbouring Se"}, "Se1": {"Vzz_1e21_V_per_m2": 2.16, "asymmetry": 0.7}, "Se2": {"Vzz_1e21_V_per_m2": 2.84, "asymmetry": 0.41}}}, "ground_state": {"method": "r²SCAN+rVV10", "program": "dft", "energy_above_hull_meV_per_atom": 0, "magnetic_order": "none"}, "notes_on_the_results": {"notes": ["Where the asymmetry is near 1, Vzz's sign and axis say little."]}, "run_times": {"this_property": ["r²SCAN+rVV10 single point with electric field gradients (12 atoms, 96 k-points, 800 eV cutoff): 75 s on 16 vCPUs (Intel Xeon)."]}}